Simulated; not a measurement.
{"formula": "C5H6O3", "space_group": "P2_12_12_1", "property": "Bader charges", "method": {"name": "r²SCAN+rVV10, with Bader's analysis of the density", "program": "our DFT code", "known_error": "In our tests on over 100 crystals, our DFT code's and VASP's mean charges of an element differed by 0.01 e in the median, and by about 0.3 e at most, in perchlorates, where our DFT code's match a calculation with all the electrons."}, "notes": ["Sites are numbered by element in the order of the structure's list, and are given only where an element's atoms differ by 0.05 e or more.", "A Bader charge is not an oxidation state: in a salt it's usually smaller, and in an alloy it also counts how the atoms share the space.", "Our own script averages the atoms' charges, and gives any maximum of the density on a bond between two like atoms of a non-metal or metalloid to those atoms.", "The remaining notes are on the crystal's structure and ground state.", "In a crystal of molecules, the gap in r²SCAN+rVV10 was typically 35 to 45% narrower than by G₀W₀ in our tests."], "caution": "The crystal's structure or ground state is in some doubt; see the notes after the results.", "structure": {"cell": {"a": 5.07, "b": 6.885, "c": 13.796}, "sites": [["C", "4a", 0.1207, 0.051, 0.0122], ["C", "4a", 0.0681, 0.1181, 0.6245], ["C", "4a", 0.0963, 0.9483, 0.6939], ["C", "4a", 0.1525, 0.1611, 0.1813], ["C", "4a", 0.1203, 0.0499, 0.5216], ["H", "4a", 0.0627, 0.3428, 0.8179], ["H", "4a", -0.0308, 0.9463, 0.4981], ["H", "4a", 0.0865, 0.9922, 0.7698], ["H", "4a", 0.1299, 0.6777, 0.8691], ["H", "4a", 0.1187, 0.1669, 0.4682], ["H", "4a", 0.2056, 0.2334, 0.6442], ["O", "4a", 0.0169, 0.1385, 0.0938], ["O", "4a", 0.0097, 0.5639, 0.5605], ["O", "4a", 0.0524, 0.269, 0.2387]], "relaxed_in": "r²SCAN+rVV10", "starting_structure": "a measured one from the Crystallography Open Database"}, "values": {"mean_charges_e": {"C": 0.63, "H": 0.07, "O": -1.19}, "charges_of_unlike_sites_e": {"C1": 1.56, "C2": 0.03, "C3": 0.0, "C4": 1.56, "C5": 0.0, "H1": 0.09, "H2": 0.1, "H3": 0.1, "H4": 0.05, "H5": 0.05, "H6": 0.05, "O1": -1.14, "O2": -1.22, "O3": -1.22}, "mean_basin_volumes_Å3": {"C": 7.1, "H": 5.8, "O": 16.4}}, "ground_state": {"method": "r²SCAN+rVV10", "program": "our DFT code", "energy_above_hull_meV_per_atom": 186, "magnetic_order": "none"}, "notes_on_the_results": {"notes": ["The remaining notes are on the crystal's structure and ground state.", "The crystal's relaxation moved far from the starting structure.", "Its volume ends 10% smaller and its cell's b ends 8% shorter than in the measured structure from which it began. The calculation leaves out thermal and zero-point expansion.", "Learned potentials relaxed some other structures of this formula and put them higher, and DFT didn't calculate them, so one may still be lower."]}, "run_times": {"this_property": ["Our DFT code, r²SCAN+rVV10 single point with Bader charges (56 atoms, 80 k-points): 39 s on 16 vCPUs (Intel Xeon)."]}}